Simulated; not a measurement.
{"formula": "Sn3GeBr8", "space_group": "R-3m", "property": "electric field gradients and quadrupole couplings", "method": {"name": "r²SCAN+rVV10", "program": "dft", "known_error": "In our tests on 74 crystals, 83 quadrupole couplings of various elements lay typically 10% from the measured ones, and within 25% four times in five, though small ones can be far off."}, "notes": ["The gradients are for atoms at rest. Vzz is the tensor's principal value of largest size. A coupling is the size of eQVzz/h, for the isotope's tabulated quadrupole moment Q (Stone, IAEA, INDC(NDS)-0833, 2021). A site's number counts its element's sites in the structure's order.", "Spin–orbit coupling is left out, which can move the gradients at and beside Sn. In our tests it moved some heavy elements' by next to nothing, and Bi's in Bi₂Se₃ by over half.", "The remaining notes are on the crystal's structure and ground state.", "The gap of a halide in r²SCAN+rVV10 is typically 25 to 35% too narrow, by our tests."], "structure": {"cell": {"a": 8.463, "c": 19.041}, "sites": [["Sn", "9d", 0.5, 0, 0.5], ["Ge", "3b", 0, 0, 0.5], ["Br", "6c", 0, 0, 0.2554], ["Br", "18h", 0.1582, 0.8418, 0.586]], "relaxed_in": "r²SCAN+rVV10", "starting_structure": "a calculated one from the Alexandria database"}, "values": {"sites": {"Sn": {"Vzz_1e21_V_per_m2": 2.29, "asymmetry": 0.1}, "Ge": {"Vzz_1e21_V_per_m2": 0.56, "asymmetry": 0.0, "isotope": "73Ge", "quadrupole_coupling_size_MHz": 2.65, "highest_NQR_line_MHz": 0.441}, "Br1": {"Vzz_1e21_V_per_m2": 0.77, "asymmetry": 0.0, "Vzz_axis": "along c", "isotope": "79Br", "quadrupole_coupling_size_MHz": 5.78, "highest_NQR_line_MHz": 2.89}, "Br2": {"Vzz_1e21_V_per_m2": 3.97, "asymmetry": 0.18, "Vzz_axis": "at 17° to its shortest bond (to Ge)", "isotope": "79Br", "quadrupole_coupling_size_MHz": 29.6, "highest_NQR_line_MHz": 14.9}}}, "ground_state": {"method": "r²SCAN+rVV10", "program": "dft", "energy_above_hull_meV_per_atom": 49, "magnetic_order": "none"}, "notes_on_the_results": {"notes": ["By Löwdin's projections, Br1's p orbital along the axis of Vzz holds 1.78 electrons, and the two across it 1.77 each on average; Br2's p orbital along the axis of Vzz holds 1.74 electrons, and the two across it 1.79 each on average. These counts move charge from anions to cations, so they compare only between sites with like neighbours, and to about 0.03 electron. In our tests an imbalance of under 0.2 electron followed the gradient poorly."]}, "run_times": {"this_property": ["r²SCAN+rVV10 single point with electric field gradients (12 atoms, 98 k-points): 24 s on 4 vCPUs (Intel Xeon).", "r²SCAN+rVV10 single point (12 atoms, 98 k-points): 61 s on 4 vCPUs (Intel Xeon).", "Together these used 5.7 vCPU-minutes."]}}